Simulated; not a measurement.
{"fragment": "EtCp", "formula": "C7H9", "abbreviations": {"EtCp": "ethylcyclopentadienyl, C7H9"}, "face": "RuAl(100)", "about": "Part of a network of reactions for the thermal atomic layer deposition of RuAl on itself. The slab was cut from the crystal at rev-vdW-DF2's lattice (a = 2.993 Å), and is 8.8 Å thick, with its lowest 57% of atoms held and Al outermost. In rev-vdW-DF2 it had the lowest surface energy of 8 endings of 5 low-index faces that aren't polar, each in its smallest cell, at chemical potentials midway between those of the film's equilibria with its two neighbouring solids. In rev-vdW-DF2's tests of this slab with Cl, CO and an adatom, a finer k-mesh than the energies' moved an energy of adsorption by up to 0.02 eV (0.9%), a wider cell (where the site was the same) by 0.02 eV (0.9%), and more held layers by 0.02 eV (1.2%), where the percentages are of those energies' mean size.", "method": "Plane-wave PAW DFT. rev-vdW-DF2 made the structures and vibrations, from starts that learned potentials proposed, and r²SCAN+rVV10, optB88-vdW and RPBE are single points on those structures. optB88-vdW is close kin to rev-vdW-DF2, so their agreement shows little, and RPBE has no dispersion, so it binds large fragments too weakly. A star marks what is adsorbed. Each fragment is alone in its cell on a clean face, where a film that grows is crowded and rough. Energies are electronic, with no zero-point energy unless they say so. The slab is Al48Ru36, with its lowest 48 atoms held, in a cell of 1.07 nm² by 27.5 Å, with a dipole correction. Its k-mesh is 2×2 shifted for structures and 3×3 for energies, which are extrapolated from a Gaussian smearing of 0.2 eV. Each energy had a search for lower electronic states. rev-vdW-DF2's also tested for a magnet, and the other methods have spin only where it found one. Free molecules and solids were relaxed in rev-vdW-DF2 too, in cells and meshes of their own, and each method has one cutoff for them and the slab. Atoms count as bonded within 1.22 times the sum of their covalent radii plus 0.1 Å, and hollows of different stacking aren't told apart. Wavenumbers are with the slab held still, so by the reduced mass the stretch of a bond to one of its atoms is too low, by up to about half where that atom is much the lighter.", "search": "The learned potential PET-MAD relaxed 112 starts, which were made by docking it at random sites. It then tried 96 changes to the lowest. Another learned potential relaxed 144 more starts. DFT relaxed 5 of the proposed structures.", "known_errors": ["Against 9 binding energies of H, O and small molecules on Ru, Rh and Ir, derived from measurements, the mean absolute error was 0.33 eV (29% of the mean size) in rev-vdW-DF2, 0.49 (43%) in r²SCAN+rVV10, 0.33 (29%) in optB88-vdW and 0.29 (25%) in RPBE. In rev-vdW-DF2, all of them were too strong. RPBE's error is mostly that of NH₃ and two alkanes, which it binds too weakly or not at all. In rev-vdW-DF2, 7 differences between them of over 0.2 eV (0.61 on average) were 25% off, and 100% had the right sign. So rev-vdW-DF2 missed our pass mark (0.2 eV and 25%, with differences under 50% off and 85% right in sign). Trends between faces are barely tested. No measured case had a halogen, a precursor or a large ligand, or was on Mo or a compound.", "A random 75 early fragments were searched again, about three times as hard and from another seed. In rev-vdW-DF2 that found a state over 0.1 eV lower (3% of a mean formation energy) in 6 of them, by at most 0.8 eV. The larger ones among them had had about 50 to 65 starts on PET-MAD, where later ones have 112."], "first_starts_that_became_something_else_on_PET-MAD": {"cyclo[C(CH2CH3)CHCCHCH]* + H*": 1}, "formation_energy_eV": {"reaction": "7 CH4(g) → (EtCp)* + 9.5 H2(g)", "rev-vdW-DF2": 5.76, "r²SCAN+rVV10": 6.75, "optB88-vdW": 5.66, "RPBE": 7.6, "range": "1.94 eV, 30% of their mean size (1.09 eV without RPBE)", "signs": "agree"}, "in_rev-vdW-DF2": {"bonded": "C to 1 Al", "bonds_to_the_slab_Å": {"C11–Al(s)": [2.23]}, "own_bonds_Å": {"C1–C5": 1.53, "C5–C8": 1.5, "C8–C9": 1.41, "C9–C11": 1.46, "C11–C13": 1.44, "C8–C15": 1.43, "C13–C15": 1.4}, "bader_charge_e": -0.82, "bader_charges_e": {"C1": 0.02, "C5": 0.05, "C8": -0.06, "C9": -0.23, "C11": -0.41, "C13": -0.11, "C15": -0.1}, "work_function_eV": {"clean": 3.36, "with_it": 3.39}, "largest_move_of_a_slab_atom_Å": 0.18, "wavenumbers_cm-1": "40 46 63 75 120 161 184 239 245 318 413 579 591 612 674 717 742 780 820 851 893 972 987 1023 1043 1050 1058 1186 1200 1245 1287 1329 1356 1360 1402 1409 1439 1450 1478 2851 2914 2936 2981 3009 3041 3089 3097 3106", "poses_and_their_eV_above_it_on_the_structures_mesh": [["C to 1 Al", 0.0], ["C to 1 Al (×2)", 0.01], ["C to 1 Al (×4)", 0.26], ["C to 1 Al (×4)", 0.3]], "structure_Å": "C1 0.00 0.00 3.58; H2 0.72 -0.78 3.86; H3 0.42 0.54 2.71; H4 -0.08 0.71 4.41; C5 -1.36 -0.61 3.25; H6 -1.23 -1.36 2.43; H7 -1.73 -1.19 4.11; C8 -2.42 0.38 2.86; C9 -2.24 1.73 2.51; H10 -1.30 2.29 2.60; C11 -3.54 2.36 2.34; H12 -3.71 3.41 2.59; C13 -4.50 1.33 2.64; H14 -5.58 1.48 2.69; C15 -3.82 0.13 2.89; H16 -4.29 -0.83 3.13; Al(s) -3.85 2.73 0.16"}, "run_times": ["a search for a fragment's poses with the learned potential PET-MAD (100 atoms): 934 s on 16 vCPUs (AMD EPYC).", "relaxations with a learned potential, and not DFT (100 atoms): 31 s on one shared H100.", "rev-vdW-DF2 relaxation of a slab, 6 runs (84 to 100 atoms): 28 to 713 s each on 16 vCPUs (AMD EPYC, Intel Xeon).", "rev-vdW-DF2 single point on a slab, with a search for lower electronic states, 4 runs (84 to 100 atoms): 16 to 371 s each on 16 vCPUs (AMD EPYC).", "r²SCAN+rVV10 single point on a slab, with a search for lower electronic states, 2 runs (84 to 100 atoms): 105 to 191 s each on 16 vCPUs (AMD EPYC).", "optB88-vdW single point on a slab, with a search for lower electronic states, 2 runs (84 to 100 atoms): 30 to 68 s each on 16 vCPUs (AMD EPYC).", "RPBE single point on a slab, with a search for lower electronic states, 2 runs (84 to 100 atoms): 25 to 48 s each on 16 vCPUs (AMD EPYC).", "rev-vdW-DF2 force constants of an adsorbate by finite differences in the DFT code, 3 runs (100 atoms): 468 to 590 s each on 16 vCPUs (AMD EPYC)."]}